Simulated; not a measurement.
{"kind": "a ferroelectric domain wall's energy and its barrier to moving", "material": "ZrO₂", "phase": "the polar orthorhombic phase (Pca2₁), with its long axis a, its polar and spacer layers of oxygen stacked along b, and its polar axis c. Its non-polar parent is taken as the cubic fluorite", "condition": "a bulk crystal strained across its polar axis, by −1% in both directions, with c relaxed, as in a film", "wall": "180° wall on (100), with the tetragonal pattern kept and the polar layers in register", "domains": "B is A under the operation (−a,b,−c) about a cation's site of the cubic fluorite. The tetragonal pattern is the oxygen columns' alternating shift along a.", "route": "As the wall moves, each oxygen stays within its own tetrahedron of cations.", "method": "Plane-wave PAW DFT at 0 K, with no applied field and no zero-point energy, in our DFT code, whose builds are named with the runs below. The main method is r²SCAN+rVV10, on whose forces the structures were relaxed. The periodic cell has 120 sites and two walls, and is 52 Å long. Its first two vectors are the single domain's, and its third was free, under that domain's own stress, so that the energies are enthalpies. The two domains were joined at a plane and relaxed, from 1 start. The learned potential PET-MAD then relaxed 15 shaken or shifted copies of one wall, and found no other low form that passed our tests. The step is a climbing elastic band of 12 images, on which one wall moves by 2.61 Å to its next like place, everywhere at once. PET-MAD relaxed 6 starting paths, and DFT 1 of them, with steps that the potential proposed. For those starts and steps, a rough term for long-range electric fields was added to the potential. All that was done again in r²SCAN and PBEsol, each from its own relaxed crystal. The values in LDA and HSE06 are single points on the main method's structures, stretched to each one's own lattice, which tend to agree better than separate relaxations would. Our DFT code's energies are on a 4×4×1 k-mesh through Γ, where the relaxations had it shifted, at a cutoff of 540 eV (510 in HSE06). Its search for lower electronic states was on for each of those points, which were closed shells, without spin. A real wall moves far more easily, by small nuclei and with the help of heat.", "numerical_checks": "In a few early wurtzites and PbTiO₃, VASP's wall energies and barriers on the same structures lay within 3% of these. In 19 walls a search three times as wide changed no energy by over 0.1%, and lowered no barrier by over 3.4 mJ/m² (7%). In short cells of 17 wurtzites and PbTiO₃ the RPA's wall energies lay 3 to 14% over r²SCAN's, and its barriers within 9%. In AgI, CuI and CuBr its energies were 25 to 290% higher, and its barriers up to 41%. In nine fluorites its energies lay within 3%, but for the Pbca wall's, which were about 10 mJ/m² (35 to 71%) lower, and its barriers were up to 54% higher. In longer cells GaN's values moved by under 1%, and the energy and barrier of PbTiO₃'s 90° wall by 1.5 and 11%.", "series": ["The 180° wall on (100), with the tetragonal pattern kept and the polar layers in register, moving so that each oxygen stays within its own tetrahedron of cations, in bulk ZrO₂ that is strained across its polar axis, changing the biaxial strain"], "lab_check": "No measured wall energy, barrier or binding energy was found for HfO₂ or ZrO₂, so these values are unchecked. Of the first twelve 180° walls calculated in Hf₀.₅Zr₀.₅O₂, the main method's lowest is the one that is locally Pbca, which is the one that has been imaged (PMC8814215). That is a weak test, since earlier calculations agree. A preprint's line scans find more La at two of HfO₂'s walls than in the domains (arXiv:2603.15041), and our mark, set beforehand, was that La paired with a vacancy binds by over 0.05 eV at more than half of the walls. It does so at four of the six that were calculated, one of them by only 0.07 eV, and the other two give no binding, since the vacancy hops. That too is weak, as it tests only a sign, and our rule for telling a hop was settled after those runs.", "wall_energy_mJ_per_m2": {"r²SCAN+rVV10": 233.8, "r²SCAN": 210.9, "PBEsol": 203.9, "LDA": 217.0, "HSE06": 188.7}, "barrier_to_one_step_mJ_per_m2": {"r²SCAN+rVV10": 54.3, "r²SCAN": 59.4, "PBEsol": 66.6, "LDA": 58.2, "HSE06": 63.7}, "agreement": "The methods agree on the sign of the wall's energy, and span 19% of the largest value. The methods agree on the sign of the barrier, and span 18% of the largest value.", "frame": "The wall lies in the xy plane, with the domain A above it and B below, and a step moves it upwards, so that B grows. From the non-polar parent, A's cations are shifted against its anions towards +x, and B's towards −x, and at a 90° wall both towards +z as well. A row is a line of atoms along x.", "in_r²SCAN+rVV10": {"single_domain": {"lattice_Å": {"a": 5.219, "b": 5.01, "c": 5.116}, "tensile_stress_GPa": {"a": -4.8, "b": -4.7, "c": 0.0}, "change_of_polarisation_as_the_wall_passes_by_Berry_phases_µC_per_cm2": 114.3}, "expansion_across_the_wall_pm": 0, "offset_of_A's_cation_lattice_from_B's_along_x_and_y_pm": [31, 28], "rows_across_the_wall": {"columns": "element, height above the wall (Å), shift along x (Å) from the middle of its four cations in the cubic parent", "rows": ["O -7.8 0.573", "O -7.8 0.010", "O -5.2 0.550", "O -5.2 0.012", "O -2.6 0.455", "O -2.6 0.010", "O 0.0 -0.002", "O 0.0 0.000", "O 2.6 -0.456", "O 2.6 -0.010", "O 5.2 -0.551", "O 5.2 -0.012", "O 7.8 -0.574", "O 7.8 -0.010"]}, "bonds_and_charges": {"about": "An ion's neighbours are the counter-ions within 1.27 times the mean of its three shortest bonds.", "in_a_domain": {"O": {"least_and_most_Bader_charge": [-1.35, -1.34]}, "Zr": {"ions_by_number_of_neighbours": {"7": 4}, "shortest_mean_longest_bond_Å": [2.026, 2.151, 2.238], "least_and_most_Bader_charge": [2.69, 2.69]}}, "within_2.9_Å_of_the_wall": {"O": {"least_and_most_Bader_charge": [-1.36, -1.33]}, "Zr": {"ions_by_number_of_neighbours": {"7": 4}, "shortest_mean_longest_bond_Å": [2.029, 2.147, 2.285], "least_and_most_Bader_charge": [2.69, 2.69]}}, "the_same_at_the_top_of_the_step": {"Zr": {"ions_by_number_of_neighbours": {"6": 1, "7": 4, "8": 1}, "shortest_mean_longest_bond_Å": [2.019, 2.156, 2.332], "least_and_most_Bader_charge": [2.68, 2.7]}, "O": {"least_and_most_Bader_charge": [-1.35, -1.33]}}}, "step": {"wall's_area_in_the_cell_Å2": 25.6, "images'_energies_meV": [0, 5, 17, 38, 62, 82, 87, 77, 57, 39, 23, 12, 4, 0], "share_of_the_step's_dipole_by_formal_charges": [0.0, 0.04, 0.09, 0.17, 0.27, 0.4, 0.52, 0.67, 0.8, 0.88, 0.93, 0.96, 0.97, 1.0], "furthest_move": "O, by 0.69 Å", "order": "The cell's 2 moving rows go partly out of step.", "field_that_would_tilt_every_image_below_the_start_to_first_order_MV_per_cm": 4.9}}, "in_r²SCAN": {"lattice_Å": {"a": 5.233, "b": 5.021, "c": 5.13}, "tensile_stress_GPa": {"a": -4.6, "b": -4.6, "c": 0.0}, "change_of_polarisation_as_the_wall_passes_by_Berry_phases_µC_per_cm2": 110.6}, "in_PBEsol": {"lattice_Å": {"a": 5.204, "b": 5.0, "c": 5.105}, "tensile_stress_GPa": {"a": -4.7, "b": -4.5, "c": 0.0}, "change_of_polarisation_as_the_wall_passes_by_Berry_phases_µC_per_cm2": 115.4}, "band_edges": {"about": "On the k-mesh, with the potentials lined up in the middles of the domains.", "r²SCAN+rVV10": {"gap_of_a_single_domain_eV": 4.391, "gap_of_the_cell_with_walls_eV": 4.316, "shifts_of_its_valence_and_conduction_edges_eV": [0.03, -0.05]}, "HSE06": {"gap_of_a_single_domain_eV": 5.517, "gap_of_the_cell_with_walls_eV": 5.467, "shifts_of_its_valence_and_conduction_edges_eV": [0.03, -0.02]}}, "structure_in_r²SCAN+rVV10": {"about": "The atoms within 5.5 Å of the plane where the domains were joined, in Å.", "cell": [[5.116, 0.0, 0.0], [0.0, 5.01, 0.0], [0.0, 0.001, 52.197]], "atoms": ["O 1.126 3.812 -5.310", "O 3.688 3.806 -5.113", "O 1.658 1.452 -4.639", "Zr -0.161 2.438 -4.065", "Zr 2.386 -0.220 -3.753", "O 1.123 3.438 -2.714", "O 3.689 3.424 -2.482", "O 1.537 0.840 -2.095", "O 4.165 0.799 -3.164", "Zr -0.139 -0.229 -1.444", "Zr 2.380 2.440 -1.153", "O 1.270 3.864 -0.115", "O 3.845 3.650 0.116", "O 1.312 1.401 0.465", "O 3.800 1.102 -0.465", "Zr 0.137 2.734 1.445", "Zr 2.735 0.065 1.153", "O 1.425 4.091 2.484", "O 3.992 4.077 2.714", "O 0.949 1.706 3.165", "O 3.576 1.666 2.095", "Zr 0.159 0.066 4.066", "Zr 2.728 2.724 3.754", "O 1.427 3.707 5.114", "O 3.989 3.702 5.311", "O 3.456 1.052 4.639"]}, "run_times": ["r²SCAN+rVV10 relaxation of the unit cell in our DFT code, with starts or steps proposed by the learned potential PET-MAD, and its Berry phases, 2 runs (12 atoms): 42 to 53 s each on 8 vCPUs (AMD EPYC).", "r²SCAN+rVV10 relaxations and elastic bands of a clean wall in our DFT code, with starts or steps proposed by the learned potential PET-MAD and a rough term for long-range fields (120 atoms): 1,764 s on 16 vCPUs (AMD EPYC).", "r²SCAN+rVV10 elastic band in our DFT code, repeated with more images, with starts or steps proposed by the learned potential PET-MAD, 2 runs (120 atoms): 1,285 to 3,586 s each on 16 vCPUs (AMD EPYC, Intel Xeon).", "r²SCAN+rVV10 single points in our DFT code, with a search for lower electronic states (120 atoms): 430 s on 16 vCPUs (AMD EPYC).", "LDA relaxation of the unit cell in our DFT code, with starts or steps proposed by the learned potential PET-MAD, and its Berry phases, 2 runs (12 atoms): 42 to 62 s each on 8 vCPUs (AMD EPYC).", "LDA single points in our DFT code, with a search for lower electronic states (120 atoms): 327 s on 16 vCPUs (Intel Xeon).", "HSE06 relaxation of the unit cell in our DFT code, with starts or steps proposed by the learned potential PET-MAD, 2 runs (12 atoms): 51 to 150 s each on 8 vCPUs (AMD EPYC).", "HSE06 single points in our DFT code, with a search for lower electronic states (120 atoms): 87 s on one H100.", "r²SCAN relaxation of the unit cell in our DFT code, with starts or steps proposed by the learned potential PET-MAD, and its Berry phases, 2 runs (12 atoms): 49 to 102 s each on 8 vCPUs (AMD EPYC).", "r²SCAN relaxations and elastic bands of a clean wall in our DFT code, with starts or steps proposed by the learned potential PET-MAD and a rough term for long-range fields (120 atoms): 1,891 s on 16 vCPUs (AMD EPYC).", "r²SCAN elastic band in our DFT code, repeated with more images, with starts or steps proposed by the learned potential PET-MAD (120 atoms): 1,467 s on 16 vCPUs (Intel Xeon).", "r²SCAN single points in our DFT code, with a search for lower electronic states (120 atoms): 668 s on 16 vCPUs (AMD EPYC).", "PBEsol relaxation of the unit cell in our DFT code, with starts or steps proposed by the learned potential PET-MAD, and its Berry phases, 2 runs (12 atoms): 51 to 80 s each on 8 vCPUs (AMD EPYC).", "PBEsol relaxations and elastic bands of a clean wall in our DFT code, with starts or steps proposed by the learned potential PET-MAD and a rough term for long-range fields (120 atoms): 1,416 s on 16 vCPUs (AMD EPYC).", "PBEsol single points in our DFT code, with a search for lower electronic states (120 atoms): 128 s on 16 vCPUs (AMD EPYC)."]}